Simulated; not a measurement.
{"formula": "C14H4N2O8Pb2", "space_group": "C2/c", "property": "band gap under pressure", "method": {"name": "r²SCAN+rVV10, from cells of slightly less and more volume with the shape and atoms relaxed, at 0 K", "program": "dft", "known_error": "In our tests of r²SCAN on nine mostly stiff crystals without moments, the gap's dE/d ln V was on average 1.0 eV from the measured one and its dE/dP 7 meV per GPa, though a soft crystal's error per GPa can be many times that."}, "notes": ["The slopes leave out spin–orbit coupling, which can change them.", "The remaining notes are on the crystal's structure and ground state.", "The gap in r²SCAN+rVV10 is typically 20 to 30% too narrow, by our tests."], "caution": "Some of these results are doubtful; see the notes after them.", "values": {"gap_slope_with_pressure_meV_per_GPa": -35.2, "gap_slope_with_log_volume_eV": 0.86, "least_direct_gap_slope_with_log_volume_eV": 1.02, "hydrostatic_bulk_modulus_GPa": 24.3}, "structure": {"cell": {"a": 19.3, "b": 5.425, "c": 13.92, "beta": 105.36}, "sites": [["Pb", "8f", 0.2076, 0.1028, 0.3662], ["C", "8f", 0.0276, 0.4542, 0.0439], ["C", "8f", 0.042, 0.4236, 0.6355], ["C", "8f", 0.0691, 0.2463, 0.0378], ["C", "8f", 0.0939, 0.4832, 0.2163], ["C", "8f", 0.1173, 0.3801, 0.814], ["C", "8f", 0.1196, 0.1652, 0.1225], ["C", "8f", 0.1683, 0.0487, 0.6191], ["O", "8f", 0.0933, 0.1658, 0.8161], ["O", "8f", 0.1621, 0.485, 0.8849], ["O", "8f", 0.1658, 0.1453, 0.537], ["O", "8f", 0.2108, 0.1163, 0.7013], ["N", "8f", 0.1303, 0.2785, 0.2101], ["H", "8f", 0.0148, 0.2564, 0.6469], ["H", "8f", 0.0654, 0.1488, 0.9688]], "relaxed_in": "r²SCAN+rVV10", "starting_structure": "a measured one from the Crystallography Open Database"}, "ground_state": {"method": "r²SCAN+rVV10", "program": "dft", "energy_above_hull_meV_per_atom": 177, "band_gap_eV": 2.27, "band_gap_with_spin_orbit_eV": 2.24, "magnetic_order": "none"}, "notes_on_the_results": {"notes": ["With 2% less and more volume (steps of 0.02 in ln V), and the shape and atoms relaxed, the pressure changes by +0.50 and −0.47 GPa, which is a bulk modulus of 24.3 GPa. Each 1% of volume changes a by 0.53%, b by −0.04% and c by 0.47%, and the angles too.", "The r²SCAN+rVV10 gap changes by −17 meV when squeezed and by +17 meV when stretched, so dE/d ln V is 0.86 eV and dE/dP is −35.2 meV per GPa.", "The least direct gap changes by −18 meV when squeezed and by +23 meV when stretched, so its dE/d ln V is 1.02 eV and its dE/dP is −41.7 meV per GPa.", "A slope of under 1 eV in the volume is within the method's error, so even its sign is unsure."]}, "run_times": {"this_property": ["r²SCAN+rVV10 relaxation in a fixed cell, 9 runs (60 atoms, 60 k-points): from 31 s (5 steps) to 82 s (7 steps) on 16 vCPUs, summing to 8.7 min.", "r²SCAN+rVV10 single point with band energies, 3 runs (60 atoms, 25 k-points, bands at 26 k-points): 10 to 24 s each on 16 vCPUs, summing to 53 s.", "Together these used 2.6 vCPU-hours."]}}